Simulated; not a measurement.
{"material": "amorphous SiO₂/largely crystalline HfO₂ with an oxide layer of 75% Be and 25% Li", "family": "dipole layers between amorphous silica and largely crystalline hafnia", "design": {"dopant": "Li", "codopant": "Be", "share": 75}, "added_cations_1e14_per_cm2": {"Be": 5.44, "Li": 1.81}, "method": "Learned potentials made this structure. NEP89 quenched the two films, and PET-MAD relaxed them, and then, with every mass set to 25 u, melted the middle of the stack at 5000 K, held it at 3200 K for 4.5 ps, cooled it to 1400 K in 9 ps and then to 100 K, and relaxed it. r²SCAN at 500 eV (PAW, Γ point, dipole correction) then relaxed it for up to 12 steps, towards 0.12 eV/Å. Atoms tagged 0 stayed where the potentials put them, and those tagged 2 moved as one body. The undoped stacks' and crystalline oxides' values were calculated beforehand in the DFT code, with the same PAW files. A threshold shift is the vacuum step of a blank, which is the same stack with a layer of HfO₂, less this stack's.", "check_against_measurements": "This method missed its check: for six elements, differences between mean shifts were 0.32 V off, where 0.25 was allowed and predicting no change gives 0.44. That supports a large change's direction, and not its size. The other quantities are unchecked. No measured shift was compared for Be. No measured shift was compared for Li.", "limits": "There is no silicon channel, gate metal or fixed charge, and the layer was put at the interface by hand. The potentials have no explicit long-range electrostatics. PET-MAD's energies favour large dipoles more than r²SCAN's do, so it probably exaggerates differences between layers. The slab's free faces can set its gap. The melt's height is fixed by an assumed volume for each oxide, which the added thickness mostly repeats.", "note": "This is one small glass. Its step scatters from glass to glass by 0.6 to 1.2 V, depending on the layer, so only the mean of many is a prediction. A state's shares are as the DFT code divides it among the atoms, and another division would give other shares.", "zero_of_the_shifts": "The blank only adds HfO₂ to HfO₂, which should shift nothing, yet its vacuum step lies 0.26 ± 0.05 V from that of the stack with no layer, for an unknown cause. So the zero of these shifts is unsure by about that much, and those from the blank were mostly more negative than the measured ones. This layer's mean shift is negative from the blank and positive from the stack with no layer, so the calculation doesn't show which way it moves a threshold.", "threshold_shift_of_all_cells_V": {"mean": -0.21, "standard_error": 0.079, "cells": 128, "mean_from_the_stack_with_no_layer": 0.055}, "r2SCAN": {"vacuum_step_hafnia_less_silica_eV": -1.391, "slab_gap_eV": 4.511, "highest_filled_state_shares": {"Si": 0.02, "O": 0.95, "Hf": 0.02, "Be": 0.01, "Li": 0.0}, "lowest_empty_state_shares": {"Si": 0.0, "O": 0.39, "Hf": 0.6, "Be": 0.0, "Li": 0.0}, "threshold_shift_V": -0.631, "largest_force_left_eV_per_angstrom": 0.067, "dopants": {"Be": {"effective_coordination_number": 3.18, "oxygen_bond_angstrom": 1.571, "share_of_its_oxygens_on_Si": 0.47, "share_of_its_oxygens_on_Hf": 0.53}, "Li": {"effective_coordination_number": 3.25, "oxygen_bond_angstrom": 2.05, "share_of_its_oxygens_on_Si": 0.86, "share_of_its_oxygens_on_Hf": 0.43}}, "Si_O_Si_bridges": 37, "oxygens_on_one_Si": 22, "O_O_bonds": 0}, "structure_from_the_learned_potentials": {"cell_angstrom": [10.5, 10.5, 28.0], "elements": "Si O Si O Si O Si Si O O O Si O Si O O O Si O O O O Si O Si O O O O Si O O O O O O Si Si Si Si Si O O O O O Si O O O O O O O O O Si O O O Si Si O O O Si O Si O O Si Si O O Hf Hf O O Hf O Hf O O O O Hf Hf O Hf O Hf O O Hf O O O O O Hf O Hf O O O O Hf O O O O Hf O O Hf O O Hf Hf O O Hf O Hf Hf O Hf O O O Hf O O O Hf O O O O O O Hf Hf O O O Be O Be Be Be O Be Li O O O Li Be", "tags": "010100001111110111111101100110010010111010000111100000100001010011010010121221122121122112221112211121211111221211112211122212121221221222121222111111111111111", "positions_angstrom": [[3.743, 9.258, 7.494], [4.188, 2.626, 11.348], [0.996, 9.025, 6.653], [2.09, 9.449, 13.427], [5.669, 6.847, 7.66], [3.729, 0.395, 7.708], [1.188, 6.043, 6.333], [9.689, 3.949, 6.102], [7.589, 9.175, 12.826], [3.073, 0.309, 11.4], [8.15, 0.957, 13.479], [8.686, 1.375, 9.628], [1.962, 6.776, 9.937], [1.794, 5.238, 10.538], [6.398, 7.084, 9.085], [8.473, 6.725, 13.474], [4.902, 4.943, 10.596], [6.598, 3.485, 14.162], [0.267, 4.764, 10.194], [8.836, 0.216, 10.826], [6.034, 6.816, 12.356], [0.706, 0.696, 15.13], [3.985, 4.706, 6.455], [10.127, 9.839, 13.026], [0.723, 9.846, 14.219], [5.349, 4.508, 5.529], [6.988, 3.467, 7.362], [8.56, 2.734, 10.483], [5.505, 0.546, 12.42], [10.188, 5.199, 8.768], [9.614, 4.097, 7.729], [3.751, 8.235, 11.694], [8.946, 6.193, 9.052], [3.477, 3.138, 6.693], [2.108, 5.296, 12.072], [4.702, 2.614, 8.775], [4.102, 1.26, 12.185], [7.521, 7.541, 12.477], [4.176, 3.584, 10.053], [4.295, 1.884, 7.39], [5.336, 1.467, 17.683], [2.595, 9.152, 6.345], [4.532, 5.652, 7.705], [8.241, 4.316, 5.396], [0.747, 9.041, 8.263], [2.689, 4.154, 9.689], [1.289, 8.474, 16.667], [8.111, 7.642, 10.975], [2.9, 8.76, 16.371], [8.18, 1.117, 6.358], [0.695, 7.567, 5.986], [9.844, 1.242, 8.368], [0.072, 10.287, 6.164], [0.232, 5.026, 5.516], [1.36, 9.066, 10.831], [2.716, 5.594, 5.93], [6.854, 4.629, 6.211], [5.634, 1.477, 6.578], [7.288, 1.22, 8.769], [2.856, 4.272, 14.355], [9.772, 1.103, 6.716], [8.742, 10.383, 12.416], [5.046, 8.304, 7.158], [3.22, 8.6, 8.887], [7.388, 5.157, 10.769], [7.683, 6.504, 9.927], [6.85, 6.189, 6.721], [1.699, 8.327, 9.448], [0.929, 5.877, 7.944], [10.278, 2.436, 5.918], [2.596, 9.344, 11.872], [7.044, 1.832, 7.273], [8.837, 6.55, 16.517], [3.054, 3.089, 20.591], [6.379, 10.451, 14.134], [1.805, 6.581, 22.177], [5.908, 4.836, 22.601], [4.339, 4.882, 18.855], [0.24, 1.138, 17.113], [0.659, 4.832, 22.604], [1.806, 3.083, 22.177], [5.466, 4.36, 15.024], [8.304, 3.083, 20.591], [4.805, 2.955, 17.138], [6.902, 1.39, 18.044], [9.717, 8.331, 21.073], [7.056, 3.084, 22.178], [6.007, 2.021, 14.681], [2.848, 3.179, 18.432], [0.661, 8.332, 22.598], [4.468, 8.335, 21.073], [5.583, 10.085, 20.788], [1.722, 4.7, 18.675], [3.12, 10.122, 18.304], [1.132, 7.134, 17.513], [0.661, 1.334, 22.6], [8.302, 6.586, 20.591], [4.367, 1.347, 19.013], [9.467, 4.839, 18.97], [3.891, 2.792, 15.098], [3.102, 4.837, 22.549], [4.245, 7.644, 15.38], [0.331, 6.58, 20.788], [5.964, 6.943, 16.222], [1.854, 1.434, 18.441], [5.123, 8.77, 13.982], [8.206, 9.99, 18.39], [9.484, 8.374, 18.982], [0.333, 3.084, 20.787], [3.052, 10.083, 20.589], [9.454, 1.331, 18.962], [9.718, 4.832, 21.074], [0.414, 4.87, 15.003], [2.241, 3.042, 16.375], [8.474, 3.173, 18.413], [6.787, 9.574, 15.909], [8.353, 1.337, 22.549], [1.804, 10.082, 22.174], [8.562, 6.664, 18.437], [9.275, 10.329, 16.868], [3.626, 6.056, 16.705], [9.718, 1.334, 21.073], [5.91, 1.334, 22.603], [7.054, 6.584, 22.176], [5.431, 5.094, 17.029], [3.103, 8.334, 22.548], [2.722, 6.399, 18.501], [3.102, 1.335, 22.542], [3.806, 8.319, 18.892], [8.35, 4.835, 22.546], [4.468, 4.835, 21.074], [7.132, 4.738, 17.967], [8.353, 8.334, 22.549], [8.302, 10.085, 20.592], [9.156, 5.546, 14.912], [5.582, 3.084, 20.789], [3.053, 6.584, 20.591], [5.911, 8.336, 22.6], [3.479, 1.581, 13.672], [0.329, 10.083, 20.787], [7.148, 8.219, 18.134], [4.47, 1.334, 21.072], [7.056, 10.084, 22.178], [5.582, 6.586, 20.786], [3.727, 6.654, 13.789], [4.476, 0.386, 16.832], [6.747, 8.252, 16.634], [8.068, 3.845, 14.726], [2.862, 5.441, 13.342], [4.656, 7.678, 12.824], [7.703, 3.697, 11.233], [9.538, 2.745, 16.8], [6.026, 5.204, 11.65], [9.036, 2.118, 14.871], [6.615, 3.822, 12.558], [0.488, 8.576, 15.269], [1.18, 9.746, 17.694], [4.112, 6.962, 10.307], [1.664, 4.147, 15.345]]}, "structure_after_r2SCAN": {"cell_angstrom": [10.5, 10.5, 28.0], "elements": "Si O Si O Si O Si Si O O O Si O Si O O O Si O O O O Si O Si O O O O Si O O O O O O Si Si Si Si Si O O O O O Si O O O O O O O O O Si O O O Si Si O O O Si O Si O O Si Si O O Hf Hf O O Hf O Hf O O O O Hf Hf O Hf O Hf O O Hf O O O O O Hf O Hf O O O O Hf O O O O Hf O O Hf O O Hf Hf O O Hf O Hf Hf O Hf O O O Hf O O O Hf O O O O O O Hf Hf O O O Be O Be Be Be O Be Li O O O Li Be", "tags": "010100001111110111111101100110010010111010000111100000100001010011010010121221122121122112221112211121211111221211112211122212121221221222121222111111111111111", "positions_angstrom": [[3.743, 9.258, 7.494], [4.214, 2.644, 11.343], [0.996, 9.025, 6.653], [2.195, 9.447, 13.376], [5.669, 6.847, 7.66], [3.729, 0.395, 7.708], [1.188, 6.043, 6.333], [9.689, 3.949, 6.102], [7.701, 9.172, 12.842], [3.186, 0.297, 11.336], [8.238, 0.972, 13.439], [8.692, 1.386, 9.613], [1.957, 6.779, 9.913], [1.796, 5.243, 10.512], [6.398, 7.084, 9.085], [8.619, 6.701, 13.353], [4.911, 4.962, 10.589], [6.735, 3.517, 14.089], [0.27, 4.762, 10.192], [8.854, 0.222, 10.794], [6.128, 6.833, 12.348], [0.833, 0.772, 15.004], [3.985, 4.706, 6.455], [10.238, 9.898, 12.934], [0.824, 9.901, 14.132], [5.349, 4.508, 5.529], [6.988, 3.467, 7.362], [8.582, 2.754, 10.448], [5.662, 0.577, 12.306], [10.188, 5.199, 8.768], [9.614, 4.097, 7.729], [3.84, 8.237, 11.621], [8.946, 6.193, 9.052], [3.477, 3.138, 6.693], [2.125, 5.328, 12.036], [4.702, 2.614, 8.775], [4.225, 1.241, 12.12], [7.617, 7.552, 12.442], [4.188, 3.598, 10.047], [4.295, 1.884, 7.39], [5.46, 1.57, 17.505], [2.595, 9.152, 6.345], [4.532, 5.652, 7.705], [8.241, 4.316, 5.396], [0.747, 9.041, 8.263], [2.7, 4.161, 9.673], [1.346, 8.57, 16.587], [8.138, 7.69, 10.92], [2.961, 8.838, 16.27], [8.18, 1.117, 6.358], [0.695, 7.567, 5.986], [9.844, 1.242, 8.368], [0.072, 10.287, 6.164], [0.232, 5.026, 5.516], [1.413, 9.074, 10.828], [2.716, 5.594, 5.93], [6.854, 4.629, 6.211], [5.634, 1.477, 6.578], [7.288, 1.22, 8.769], [3.036, 4.228, 14.187], [9.772, 1.103, 6.716], [8.818, 10.395, 12.381], [5.046, 8.304, 7.158], [3.22, 8.6, 8.887], [7.404, 5.179, 10.741], [7.689, 6.528, 9.91], [6.85, 6.189, 6.721], [1.702, 8.331, 9.44], [0.929, 5.877, 7.944], [10.278, 2.436, 5.918], [2.688, 9.344, 11.819], [7.044, 1.832, 7.273], [8.932, 6.59, 16.337], [3.193, 3.182, 20.419], [6.453, 10.491, 14.082], [1.944, 6.674, 22.005], [6.048, 4.928, 22.429], [4.472, 5.001, 18.709], [0.378, 1.246, 16.994], [0.798, 4.925, 22.432], [1.945, 3.176, 22.005], [5.63, 4.414, 14.94], [8.443, 3.176, 20.42], [4.923, 3.073, 17.038], [7.029, 1.502, 17.857], [9.856, 8.424, 20.901], [7.195, 3.176, 22.006], [6.138, 2.065, 14.627], [2.984, 3.277, 18.285], [0.8, 8.425, 22.426], [4.607, 8.428, 20.901], [5.722, 10.178, 20.616], [1.86, 4.79, 18.543], [3.238, 10.215, 18.139], [1.194, 7.225, 17.43], [0.8, 1.427, 22.428], [8.442, 6.679, 20.419], [4.527, 1.379, 18.843], [9.61, 4.919, 18.803], [4.03, 2.771, 15.008], [3.241, 4.93, 22.377], [4.281, 7.694, 15.268], [0.47, 6.673, 20.616], [6.022, 7.054, 16.114], [2.001, 1.525, 18.316], [5.207, 8.817, 13.9], [8.318, 10.071, 18.19], [9.645, 8.494, 18.803], [0.472, 3.177, 20.615], [3.191, 10.176, 20.418], [9.594, 1.413, 18.789], [9.857, 4.924, 20.902], [0.645, 5.009, 14.893], [2.36, 3.098, 16.25], [8.607, 3.262, 18.239], [6.878, 9.679, 15.901], [8.492, 1.43, 22.377], [1.943, 10.175, 22.002], [8.783, 6.767, 18.267], [9.404, 10.438, 16.696], [3.694, 6.099, 16.544], [9.857, 1.427, 20.902], [6.049, 1.426, 22.431], [7.193, 6.677, 22.004], [5.562, 5.192, 16.896], [3.242, 8.426, 22.376], [2.834, 6.491, 18.346], [3.241, 1.428, 22.37], [3.952, 8.414, 18.72], [8.489, 4.928, 22.374], [4.607, 4.928, 20.902], [7.267, 4.774, 17.77], [8.492, 8.427, 22.377], [8.441, 10.178, 20.42], [9.341, 5.547, 14.784], [5.721, 3.177, 20.617], [3.192, 6.677, 20.419], [6.05, 8.429, 22.428], [3.652, 1.485, 13.64], [0.468, 10.176, 20.616], [7.306, 8.244, 18.018], [4.609, 1.426, 20.9], [7.195, 10.177, 22.006], [5.721, 6.679, 20.614], [3.811, 6.676, 13.692], [4.546, 0.567, 16.596], [6.818, 8.321, 16.556], [8.239, 3.854, 14.572], [2.962, 5.451, 13.251], [4.754, 7.698, 12.752], [7.709, 3.712, 11.184], [9.696, 2.853, 16.638], [6.057, 5.224, 11.628], [9.207, 2.102, 14.73], [6.654, 3.827, 12.491], [0.543, 8.658, 15.195], [1.28, 9.847, 17.606], [4.077, 6.933, 10.262], [1.853, 4.198, 15.204]]}, "run_times": ["melt and quench of 2 cells with the learned potential PET-MAD, 64 runs (159 atoms): 2,230 to 5,603 s each on 4 vCPUs (AMD EPYC, Intel Xeon).", "r²SCAN relaxation, 128 runs (159 atoms): 107 to 1,411 s each on 16 vCPUs (AMD EPYC, Intel Xeon).", "HSE06 single point, 4 runs (159 atoms): 487 to 757 s each on 16 vCPUs (AMD EPYC, Intel Xeon)."]}